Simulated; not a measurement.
{"formula": "KTlSiTe2S", "space_group": "C2/m", "property": "Bader charges", "method": {"name": "r²SCAN+rVV10, with Bader's analysis of the density", "program": "our DFT code", "known_error": "In our tests on over 100 crystals, our DFT code's and VASP's mean charges of an element differed by 0.01 e in the median, and by about 0.3 e at most, in perchlorates, where our DFT code's match a calculation with all the electrons."}, "notes": ["Sites are numbered by element in the order of the structure's list, and are given only where an element's atoms differ by 0.05 e or more.", "A Bader charge is not an oxidation state: in a salt it's usually smaller, and in an alloy it also counts how the atoms share the space.", "Our own script averages the atoms' charges, and gives any maximum of the density on a bond between two like atoms of a non-metal or metalloid to those atoms.", "The values leave out spin–orbit coupling.", "The remaining notes are on the crystal's structure and ground state.", "The gap in r²SCAN+rVV10 is typically 20 to 30% too narrow, by our tests."], "structure": {"cell": {"a": 13.699, "b": 6.93, "c": 10.13, "beta": 125.87}, "sites": [["K", "4i", 0.2405, 0, 0.8475], ["Tl", "4i", 0.389, 0, 0.6139], ["Si", "4i", 0.1029, 0, 0.1713], ["Te", "4i", 0.0869, 0, 0.4009], ["Te", "4i", 0.3111, 0, 0.2483], ["S", "4g", 0, 0.2352, 0]], "relaxed_in": "r²SCAN+rVV10", "starting_structure": "a calculated one from the Open Quantum Materials Database"}, "values": {"mean_charges_e": {"K": 0.82, "Tl": 0.45, "Si": 1.69, "Te": -0.77, "S": -1.41}, "charges_of_unlike_sites_e": {"Te1": -0.73, "Te2": -0.82}, "mean_basin_volumes_Å3": {"K": 23.0, "Tl": 32.7, "Si": 11.2, "Te": 47.2, "S": 33.4}}, "ground_state": {"method": "r²SCAN+rVV10", "program": "our DFT code", "energy_above_hull_meV_per_atom": 10, "magnetic_order": "none"}, "run_times": {"this_property": ["Our DFT code, r²SCAN+rVV10 single point with Bader charges (12 atoms, 108 k-points): 23 s on 16 vCPUs (Intel Xeon)."]}}